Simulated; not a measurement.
{"formula": "SrAuZn2In", "space_group": "Imm2", "property": "relaxed structure and formation energy", "method": {"name": "r²SCAN", "program": "dft", "known_error": "On alloys and other crystals with few anions or none in our tests, it missed measured formation enthalpies by 0.05 eV per atom and volumes by 1.5% on average. Its competing phases and elements may have used any of our builds. Put on one zero, their energies agreed within 0.13 meV per atom in nine of ten, but about one magnetic run in fifty ended in another state."}, "notes": ["A learned potential took the relaxation's first steps, and DFT finished it. No distortion of lower symmetry was looked for, except any that an order of spins or orbitals brings, so the crystal may be unstable against one.", "The values with spin–orbit coupling rest on a further run, with no atom moved. All the others leave it out.", "The hull is built from a list of measured and predicted phases of these elements, in the same method. Most of those were relaxed by a learned potential and then loosely by DFT, which in a few left the potential's cell as it was.", "In our tests the cohesive energies of 22 transition metals missed by 0.4 eV per atom on average, and a compound carries its elements' errors in proportion.", "The states at the Fermi level are averaged over about 0.1 eV.", "A label such as Zn1 counts that element's sites, in the structure's order.", "The formation energy is relative to fcc Sr (ferromagnetic in r²SCAN, unlike the real metal; the moments lower that metal by about 8 meV per Sr atom), fcc Au, hcp Zn and tetragonal In.", "Our list of phases has no other structure of this formula, so none was compared."], "structure": {"cell": {"a": 4.403, "b": 4.393, "c": 11.567}, "sites": [["Sr", "2a", 0, 0, 0], ["Au", "2a", 0, 0, 0.3937], ["Zn", "2a", 0, 0, 0.6157], ["Zn", "2b", 0, 0.5, 0.2494], ["In", "2b", 0, 0.5, 0.7488]], "relaxed_in": "r²SCAN", "before_relaxation": {"source": "a calculated one from the Alexandria database", "space_group": "Imm2", "cell": {"a": 4.364, "b": 4.478, "c": 11.861}, "sites": [["Sr", "2a", 0, 0, 0], ["Au", "2a", 0, 0, 0.3966], ["Zn", "2a", 0, 0, 0.6151], ["Zn", "2b", 0, 0.5, 0.2536], ["In", "2b", 0, 0.5, 0.7477]]}}, "values": {"formation_energy_eV_per_atom": -0.456, "energy_above_hull_meV_per_atom": 46, "cohesive_energy_eV_per_atom": 2.57, "band_gap_eV": 0.0, "states_at_fermi_level_per_eV_per_atom": 0.49, "unenhanced_sommerfeld_coefficient_mJ_per_K2_per_mol_of_atoms": 1.15, "density_g_per_cm3": 7.87, "volume_Å3_per_atom": 22.38, "magnetic_order": "none", "formation_energy_with_spin_orbit_eV_per_atom": -0.463, "band_gap_with_spin_orbit_eV": 0.0, "states_at_fermi_level_with_spin_orbit_per_eV_per_atom": 0.49, "dimensions_of_bonding": 3, "is_polar": true, "nearest_neighbours_Å": {"Au–Zn": 2.57, "Zn–In": 2.68, "Zn–Zn": 2.69, "Sr–Au": 3.34}, "neighbours": {"Sr": "4 Au at 3.34 Å, 8 Zn (4 at 3.39, 2 at 3.63 and 2 at 3.64 Å) and 4 In (2 at 3.62 and 2 at 3.64 Å)", "Au": "3 Zn (1 at 2.57 and 2 at 2.76 Å), 2 In at 2.77 Å and 4 Sr at 3.34 Å", "Zn1": "1 Au at 2.57 Å, 2 In at 2.68 Å, 2 Zn at 2.69 Å and 4 Sr at 3.39 Å", "Zn2": "2 Zn at 2.69 Å, 2 Au at 2.76 Å, 4 In at 3.11 Å and 4 Sr (2 at 3.63 and 2 at 3.64 Å) [distorted cuboctahedron]", "In": "6 Zn (2 at 2.68 and 4 at 3.11 Å), 2 Au at 2.77 Å and 4 Sr (2 at 3.62 and 2 at 3.64 Å) [distorted cuboctahedron]"}, "lowest_mixture_of_other_formulas": [{"formula": "Sr4Zn51", "space_group": "R-3", "share_of_atoms": 0.41, "formation_energy_eV_per_atom": -0.219, "structure_is_from": "the Materials Project"}, {"formula": "SrAuIn", "space_group": "Pnma", "share_of_atoms": 0.361, "formation_energy_eV_per_atom": -0.745, "structure_is_from": "the Materials Project"}, {"formula": "Sr2Au3In4", "space_group": "P-62m", "share_of_atoms": 0.179, "formation_energy_eV_per_atom": -0.649, "structure_is_from": "the Materials Project"}, {"formula": "SrAu2Zn2", "space_group": "I4/mmm", "share_of_atoms": 0.05, "formation_energy_eV_per_atom": -0.558, "structure_is_from": "OQMD"}], "energy_above_that_mixture_meV_per_atom": 46}, "notes_on_the_results": {"notes": ["No lower state came from starting with parallel spins."]}, "run_times": {"relaxation_and_ground_state": ["The learned potential PET-MAD, first guess at the structure, which DFT may not use (5 atoms): 11 s on 4 vCPUs (Intel Xeon).", "r²SCAN single point, 5 runs (5 atoms): from 9 s (288 k-points, light settings) to 23 s (864 k-points) on 4 vCPUs (AMD EPYC), summing to 74 s.", "r²SCAN relaxation (5 atoms, 432 k-points, 6 steps): 23 s on 4 vCPUs (AMD EPYC).", "r²SCAN single point with band energies (5 atoms, 392 k-points, bands at 327 k-points): 35 s on 4 vCPUs (AMD EPYC).", "r²SCAN single point with density of states (5 atoms, 243 k-points, 1,944-point k-mesh for the density of states): 21 s on 4 vCPUs (AMD EPYC).", "r²SCAN+SOC single point with density of states (5 atoms, 243 k-points, 1,944-point k-mesh for the density of states): 30 s on 16 vCPUs (AMD EPYC).", "Together these used 19 vCPU-minutes."]}}